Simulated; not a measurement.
{"formula": "ScTaN2", "space_group": "P6_3/mmc", "property": "surface energy and work function", "of": {"face": "(1 0 -1 0)", "termination": "Ta (out of TaN2), with 2 N (out of TaN2) at 0.88 Å and 2 Sc at 1.77 Å beneath it as cut"}, "method": {"name": "r²SCAN on a slab", "program": "dft", "known_error": "In our r²SCAN tests, work functions were 0.2 eV too low on average and up to 0.7 (37 faces of 16 crystals), and five elements' mean surface energies within 21% of measurement; compounds' are untested."}, "notes": ["The surface stress is rough: in our test on one face of a metal, it went from 0.8 to 1.9 N/m with the mesh and the thickness.", "The cut isn't flat, but goes round some atoms.", "The slab is bare and stoichiometric. A learned potential (PET-OMat) chose its cut and starting positions, from which r²SCAN relaxed it. A reconstruction may have been missed, and no other thickness was tried.", "The values leave out spin–orbit coupling."], "caution": "The crystal's structure or ground state is in some doubt; see the notes after the results.", "structure": {"cell": {"a": 3.058, "c": 10.591}, "sites": [["Sc", "2a", 0, 0, 0], ["Ta", "2c", "1/3", "2/3", 0.25], ["N", "4f", "1/3", "2/3", 0.6241]], "relaxed_in": "r²SCAN", "starting_structure": "a calculated one from the Materials Project", "slab": {"atoms": 32, "thickness_A": 10.6, "surface_cell": {"a": 3.06, "b": 10.59, "gamma": 90.0}}}, "values": {"surface_energy_J_per_m2": 2.42, "work_function_eV": 3.36, "tensile_surface_stress_averaged_over_directions_N_per_m": 3.4, "outer_atoms_move_out_from_slab_middle_A": {"Ta": -0.24}}, "ground_state": {"method": "r²SCAN", "program": "dft", "energy_above_hull_meV_per_atom": 0, "magnetic_order": "none"}, "notes_on_the_results": {"notes": ["The cut breaks 24.7 Sc–Ta (3.18 Å), 12.4 Sc–N (2.20 Å), 12.4 Sc–Sc (3.06 Å), 12.4 Ta–N (2.21 Å) and 12.4 Ta–Ta (3.06 Å) bonds per nm², for the two new faces together.", "The remaining notes are on the crystal's structure and ground state.", "The ground state's bands, in r²SCAN, touch or overlap only slightly, and that functional can close a real gap."]}, "run_times": {"this_property": ["The learned potential PET-OMat, first guess at the structure, which DFT may not use (8 atoms): 14 s on 4 vCPUs (AMD EPYC).", "The learned potential PET-OMat, screening and relaxations of candidate slabs, 3 runs (at most 112 atoms): from 26 s (1 face) to 2.0 min (15 faces) on 16 vCPUs, summing to 3.5 min.", "r²SCAN relaxation in a fixed cell (32 atoms, 48 k-points, cell with vacuum, 5 steps): 29 s on 16 vCPUs (Intel Xeon).", "r²SCAN relaxation in a fixed cell (16 atoms, 84 k-points, cell with vacuum, 6 steps): 28 s on 4 vCPUs (Intel Xeon 6975P-C).", "r²SCAN single point, 6 runs: from 35 s (16 atoms, 198 k-points, cell with vacuum) to 2.4 min (16 atoms, 1,404 k-points) on 4 vCPUs, summing to 7.0 min.", "r²SCAN relaxation in a fixed cell, 2 runs (cell with vacuum): 96 s (32 atoms, 48 k-points, 6 steps) and 1.9 min (64 atoms, 24 k-points, 7 steps) on 16 vCPUs (Intel Xeon).", "r²SCAN single point, 2 runs (cell with vacuum): 1.7 min (32 atoms, 90 k-points) and 3.1 min (64 atoms, 54 k-points) on 16 vCPUs (Intel Xeon).", "Together these used 3.8 vCPU-hours.", "These runs were for 4 cuts of its faces together."]}}